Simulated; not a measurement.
{"formula": "Co4AgGa5", "space_group": "P4/mmm", "property": "magnetocrystalline anisotropy and orbital moments", "method": {"name": "r²SCAN with spin–orbit coupling, in the projected form, by second variation, summed by tetrahedra", "program": "dft", "known_error": "On 20 ferromagnetic metals in our tests, given their measured structures and orders, it had the measured easy direction for 16 and the anisotropy constant within a factor of two for 10, but another order can reverse its sign. r²SCAN has no unique form for spins that can tilt. On 60 random magnets with small cells, in the DFT code but with smearing, older PAW data and coarser k-meshes, the spin–orbit part in its multicollinear form, which we trust less, differed from the projected form's by a median of 21%, and had the other sign for 6. In the projected form, second variation came within 10% of self-consistent runs for 56 of the 58 of those that had both."}, "notes": ["The anisotropy is for 0 K, and includes the dipolar energy. We haven't tested the orbital moments against measurements.", "The remaining notes are on the crystal's structure and ground state.", "r²SCAN puts the magnetic metals Cr, Fe and Co too low in energy beside many of their compounds, so one that has been made can seem unstable, most of all where that element is among its competing phases.", "r²SCAN can give a metal moments that are too large, or that the real one lacks, and can choose the wrong order."], "structure": {"cell": {"a": 2.876, "c": 15.303}, "sites": [["Co", "2g", 0, 0, 0.2223], ["Co", "2g", 0, 0, 0.4082], ["Ag", "1a", 0, 0, 0], ["Ga", "1d", 0.5, 0.5, 0.5], ["Ga", "2h", 0.5, 0.5, 0.1322], ["Ga", "2h", 0.5, 0.5, 0.3159]], "relaxed_in": "r²SCAN", "starting_structure": "a calculated one from the Alexandria database"}, "values": {"anisotropy_constant_MJ_per_m3": -0.11, "anisotropy_energy_meV_per_magnetic_atom": -0.021, "easy_plane_at_right_angles_to": "c", "direction_is_clear_of_the_k_point_error": true, "orbital_moments_μB": {"spins along c": {"Co1": 0.03, "Co2": 0.027}, "spins along a": {"Co1": 0.037, "Co2": 0.032}}}, "ground_state": {"method": "r²SCAN", "program": "dft", "energy_above_hull_meV_per_atom": 57, "magnetic_order": "antiferromagnetic"}, "notes_on_the_results": {"notes": ["In the calculated order, spins are opposed in all of the Co2–Co2 pairs at 2.81 Å and in all of the Co1–Co2 pairs at 2.85 Å. An element's sites are numbered as they come in the structure. The real crystal's pattern can be another.", "Spin–orbit coupling is added to the collinear state by second variation. In r²SCAN the spin moments within atomic spheres are Co1 ±0.85, Co2 ±0.75 μB.", "The spins lie in the plane at right angles to c. Along c they cost 0.0213 meV per magnetic atom more, so K = −0.108 MJ/m³, to within about 0.027 from the k-points and how they are summed.", "In meV per magnetic atom, the energy along a less that along c is made of −0.0145 from spin–orbit coupling in second variation with smearing, +0.0006 from removing the smearing and −0.0074 from the dipolar fields between the atoms (without a sample's shape). Half the change in each element's spin–orbit energy is Co −0.0240, Ag −0.0007, Ga +0.0096. That splits what two elements cause together equally between them, and would add up to the first part if second order were exact.", "Orbital moments are means over a site's atoms, projected on orthogonalised (Löwdin) atomic orbitals, in second variation, and positive where parallel to the atom's spin.", "The dipolar part is summed over the spin density of the run without spin–orbit coupling. It leaves out each atom's field on itself, taking an atom to be all the points that lie nearest to it. With touching spheres as the atoms, it would be −0.0069 meV per magnetic atom, in place of −0.0074.", "In its projected form, r²SCAN sees the spin density only along the direction that is being tested, so a tilt of the spins away from that direction has no exchange field.", "The finest k-mesh has 13,689 points. The directions' energies are summed on it by tetrahedra, which have no smearing but converge more slowly with the k-mesh. The density, the spin and orbital moments and the elements' shares have a Gaussian smearing of 0.1 eV. The PAW data and the cutoff, of 561 eV, are the defaults of the DFT code."]}, "run_times": {"this_property": ["r²SCAN single point (10 atoms, 507 k-points, spin-polarised): 41 s on 4 vCPUs (Intel Xeon).", "NumPy and SciPy, dipolar sum over the spin density: 6 s on 4 vCPUs (Intel Xeon).", "r²SCAN single point with force-theorem magnetic anisotropy, continued from the converged state, 2 runs (10 atoms, 507 k-points, spin-polarised): 7.0 min (4,056-point k-mesh for the non-self-consistent bands) and 15 min (13,689-point k-mesh for the non-self-consistent bands) on 4 vCPUs (Intel Xeon).", "Together these used 92 vCPU-minutes."]}}